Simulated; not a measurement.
{"formula": "KTlSrCl6", "space_group": "P-31c", "property": "relaxed structure and formation energy", "method": {"name": "r²SCAN+rVV10", "program": "dft"}, "notes": ["A learned potential took the relaxation's first steps, and DFT finished it. No distortion of lower symmetry was looked for, except any that an order of spins or orbitals brings, so the crystal may be unstable against one.", "The values with spin–orbit coupling rest on a further run, with no atom moved. All the others leave it out.", "The hull is built from a list of measured and predicted phases of these elements, in the same method. Most of those were relaxed by a learned potential and then loosely by DFT, which in a few left the potential's cell as it was.", "Without spin–orbit coupling, which lowers free atoms of Tl, Pb, Bi and Po, the cohesive energy is too high.", "Our list of phases has no other structure of this formula, so none was compared.", "The gap of a halide in r²SCAN+rVV10 is typically 25 to 35% too narrow, by our tests."], "values": {"formation_energy_eV_per_atom": -1.884, "energy_above_hull_meV_per_atom": 43, "cohesive_energy_eV_per_atom": 3.34, "band_gap_eV": 3.01, "gap_is_direct": false, "least_direct_gap_eV": 3.03, "density_g_per_cm3": 3.2, "volume_Å3_per_atom": 31.38, "magnetic_order": "none", "formation_energy_with_spin_orbit_eV_per_atom": -1.874, "band_gap_with_spin_orbit_eV": 3.02, "least_direct_gap_with_spin_orbit_eV": 3.04, "dimensions_of_bonding": 3, "is_polar": false, "nearest_neighbours_Å": {"Tl–Cl": 2.61, "Sr–Cl": 2.89, "K–Cl": 3.1}, "neighbours": {"K": "6 Cl at 3.10 Å [KCl₆ octahedron, angles 86 to 94°]", "Tl": "6 Cl at 2.61 Å [TlCl₆ octahedron]", "Sr": "6 Cl at 2.89 Å [SrCl₆ octahedron, angles 77 to 95°]", "Cl": "1 Tl at 2.61 Å, 1 Sr at 2.89 Å and 1 K at 3.10 Å"}, "lowest_mixture_of_other_formulas": [{"formula": "KTlCl4", "space_group": "I4_1/a", "share_of_atoms": 0.667, "formation_energy_eV_per_atom": -1.424, "structure_is_from": "the Materials Project"}, {"formula": "SrCl2", "space_group": "Pnma", "share_of_atoms": 0.333, "formation_energy_eV_per_atom": -2.932, "structure_is_by_analogy": true}], "energy_above_that_mixture_meV_per_atom": 43}, "structure": {"cell": {"a": 7.191, "c": 12.611}, "sites": [["K", "2b", 0, 0, 0], ["Tl", "2c", "1/3", "2/3", 0.25], ["Sr", "2d", "2/3", "1/3", 0.25], ["Cl", "12i", 0.0302, 0.3789, 0.1304]], "relaxed_in": "r²SCAN+rVV10", "before_relaxation": {"source": "a calculated one from the Alexandria database", "space_group": "P-31c", "cell": {"a": 7.301, "c": 13.257}, "sites": [["K", "2b", 0, 0, 0], ["Tl", "2c", "1/3", "2/3", 0.25], ["Sr", "2d", "2/3", "1/3", 0.25], ["Cl", "12i", 0.0286, 0.3791, 0.1352]]}}, "notes_on_the_results": {"notes": ["Through its 6 Cl, Tl shares edges with 3 Sr. Through its 6 Cl, Sr shares edges with 3 Tl. That count leaves out K.", "The formation energy is relative to bcc K, hcp Tl, fcc Sr (ferromagnetic in r²SCAN+rVV10, unlike the real metal; the moments lower that metal by about 8 meV per Sr atom) and Cl₂ molecules.", "The SrCl₂ in the mixture lies 9 meV per atom below a measured form, which is in space group Fm-3m (COD 1541509).", "No moments survive from a start with parallel spins.", "The band gap is indirect, from a point near k = (0.67, −0.33, 0.42) to Γ. The least direct gap lies at Γ. Here k is in the reciprocal axes of the conventional cell."], "on_the_method": {"known_error": "On compounds with a large volume per atom in our tests, it missed measured formation enthalpies by 0.06 eV per atom and volumes by 1.7% on average. Its competing phases and elements may have used any of our builds. Put on one zero, their energies agreed within 0.13 meV per atom in nine of ten, but about one magnetic run in fifty ended in another state."}}, "run_times": {"relaxation_and_ground_state": ["The learned potential PET-MAD, first guess at the structure, which DFT may not use (18 atoms): 15 s on 4 vCPUs (Intel Xeon).", "r²SCAN+rVV10 single point, 2 runs (18 atoms): 4 s (32 k-points, spin-polarised) and 7 s (75 k-points) on 16 vCPUs.", "r²SCAN+rVV10 single point (18 atoms, 12 k-points): 11 s on 4 vCPUs (Intel Xeon).", "r²SCAN+rVV10 relaxation (18 atoms, 32 k-points, 6 steps): 22 s on 16 vCPUs (Intel Xeon).", "r²SCAN+rVV10 single point with band energies, 2 runs (18 atoms, 32 k-points): 4 s (bands at 9 k-points) and 5 s (bands at 25 k-points) on 16 vCPUs (AMD EPYC).", "r²SCAN+rVV10+SOC single point with band energies (18 atoms, 12 k-points, bands at 10 k-points): 21 s on 16 vCPUs (Intel Xeon).", "Together these used 19 vCPU-minutes."]}}